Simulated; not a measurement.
{"material": "amorphous Zr₀.₇La₀.₃O₁.₅₉N₀.₁₈ on 4H-SiC", "family": "amorphous insulators on GaN and silicon carbide", "design": {"channel": "4H-SiC", "host": "Zr", "guest": "La", "share": 0.3, "nitrogen": 0.1}, "what": "one cell of amorphous Zr₀.₇La₀.₃O₁.₅₉N₀.₁₈", "formula": "La10Zr24N6O54", "method": "Quenched from the melt with the learned potential PET-MAD, which also gave the vibrations, and relaxed with its cell in r²SCAN (our DFT code). The gap with vibrations is from one snapshot, so its difference from the gap at rest is noisy. A gap is at Γ. It passes over one filled level for every 20 anions, and up to as many empty ones that are spread over fewer than ten atoms. The optical permittivity is from r²SCAN in VASP.", "check_against_measurements": {"summary": "Barriers for holes were compared with 18 photoemission values from three groups, mostly of simple oxides on GaN. A change of insulator within one group's values was 0.63 eV off, against 1.03 eV for predicting no change, but among the metal oxides alone it was hardly better than predicting no change. Barriers for electrons failed the same check (1.6 eV off, no better than no change), and oxynitrides, the interface's own dipole and the other properties are unchecked.", "properties": {"barrier for holes": {"bar": "missed, with an error in a change of 0.63 eV, where 0.5 was allowed and predicting no change gives 1.03", "least_change_taken_as_resolved": "0.65 eV"}}, "failed": {"barrier for electrons": "an error in a change of 1.63 eV, against a bar of 0.50 and 1.60 for predicting no change"}}, "known_limit": "Against 12 measured cases on GaN and SiC, ten of this method's conduction edges were within about 0.8 eV, as often high as low. MgO's was about 3 eV too low, and that of an oxide of Al and Ti 1.5 eV too high. So a change in the barrier for electrons between insulators was no better than predicting none.", "caveats": ["By our own rule, a cell is partly crystallised if its cations' strongest Bragg peak is over half a perfect crystal's. Glassy ones have 0.15 to 0.4 of it, and some lie between.", "The hybrid's gaps of these glasses can miss those of real films by about 2 eV either way. Silica's is 9.9 eV against a measured 8.9 (Afanas'ev and Stesmans, 2000), and MgO's barriers on GaN are 2.3 eV for holes and 0.1 for electrons, against a measured 1.2 and 2.8 (Supardan and colleagues, 2019)."], "quench_ps": 13.8, "partly_crystallised": false, "density_g_cm3": 5.26, "optical_permittivity_zz": 4.478, "gap_ev": {"r2scan": 3.777, "hse06": 4.672, "dielectric_dependent_pbe0": 5.203, "dielectric_dependent_pbe0_with_vibrations": 5.094}, "cations": {"La": {"anions_around": 6.7, "median_bond_angstrom": 2.525}, "Zr": {"anions_around": 5.792, "median_bond_angstrom": 2.107}}, "largest_force_left_ev_angstrom": 0.043, "structure_from_learned_potential": {"lattice_angstrom": [[11.268, 0.0, 0.0], [0.0, 11.268, 0.0], [0.0, 0.0, 11.268]], "sites_fractional": [["Zr", 0.4429, 0.7611, 0.6971], ["O", 0.5611, 0.7365, 0.5426], ["Zr", 0.2423, 0.7824, 0.181], ["La", 0.9303, 0.4793, 0.7569], ["O", 0.7206, 0.4417, 0.3893], ["La", 0.7623, 0.7736, 0.4987], ["Zr", 0.2371, 0.5153, 0.6709], ["O", 0.8824, 0.9164, 0.6118], ["O", 0.8267, 0.6014, 0.9191], ["O", 0.1201, 0.6514, 0.2535], ["O", 0.3314, 0.3595, 0.589], ["O", 0.3369, 0.891, 0.2971], ["O", 0.6655, 0.8781, 0.7452], ["Zr", 0.1217, 0.3081, 0.5096], ["O", 0.1931, 0.4411, 0.1639], ["Zr", 0.1015, 0.0314, 0.1053], ["O", 0.8833, 0.7395, 0.147], ["La", 0.9493, 0.0532, 0.4428], ["O", 0.2994, 0.9366, 0.0738], ["N", 0.346, 0.6529, 0.079], ["O", 0.4257, 0.2977, 0.9021], ["Zr", 0.2263, 0.6278, 0.9413], ["O", 0.6229, 0.0659, 0.6056], ["Zr", 0.2385, 0.2602, 0.1904], ["Zr", 0.5855, 0.1076, 0.4368], ["O", 0.5523, 0.9566, 0.3391], ["O", 0.464, 0.1804, 0.3059], ["Zr", 0.7764, 0.0338, 0.6983], ["N", 0.5843, 0.7182, 0.2807], ["N", 0.1347, 0.7943, 0.9899], ["O", 0.7928, 0.6478, 0.6625], ["Zr", 0.5279, 0.1978, 0.0096], ["O", 0.0526, 0.5695, 0.9771], ["O", 0.1363, 0.1221, 0.5318], ["Zr", 0.4635, 0.7985, 0.3975], ["O", 0.8582, 0.6484, 0.3713], ["N", 0.0974, 0.2291, 0.0849], ["N", 0.2322, 0.3188, 0.365], ["O", 0.5712, 0.4123, 0.7419], ["Zr", 0.4709, 0.5962, 0.205], ["O", 0.5684, 0.6608, 0.7917], ["O", 0.2185, 0.0878, 0.2424], ["La", 0.7202, 0.8887, 0.1831], ["O", 0.7868, 0.0524, 0.872], ["O", 0.6734, 0.2729, 0.0512], ["La", 0.4915, 0.4951, 0.9062], ["O", 0.9194, 0.7991, 0.825], ["O", 0.8557, 0.1566, 0.5996], ["Zr", 0.2267, 0.5184, 0.3313], ["O", 0.967, 0.2842, 0.4281], ["O", 0.8931, 0.3942, 0.1485], ["O", 0.3055, 0.1069, 0.7483], ["Zr", 0.2739, 0.0269, 0.5978], ["O", 0.0838, 0.6285, 0.7034], ["O", 0.5819, 0.5133, 0.0991], ["O", 0.6951, 0.8206, 0.9816], ["O", 0.3744, 0.8746, 0.5646], ["Zr", 0.9862, 0.7589, 0.3158], ["O", 0.4335, 0.8983, 0.8403], ["Zr", 0.4041, 0.3101, 0.4292], ["O", 0.1071, 0.363, 0.6834], ["N", 0.2656, 0.4751, 0.8459], ["O", 0.8486, 0.8932, 0.3463], ["O", 0.1503, 0.5014, 0.4885], ["Zr", 0.4013, 0.0311, 0.2076], ["Zr", 0.7394, 0.7206, 0.8195], ["O", 0.1606, 0.9085, 0.7104], ["La", 0.8548, 0.192, 0.008], ["Zr", 0.9613, 0.7254, 0.9872], ["O", 0.0924, 0.8841, 0.227], ["La", 0.6165, 0.5159, 0.5863], ["O", 0.3373, 0.6744, 0.3297], ["La", 0.1955, 0.2542, 0.8569], ["La", 0.7646, 0.5363, 0.2163], ["O", 0.9833, 0.3374, 0.9034], ["O", 0.5512, 0.0165, 0.0799], ["Zr", 0.0389, 0.4076, 0.0655], ["O", 0.4156, 0.4623, 0.3252], ["O", 0.2945, 0.7307, 0.8093], ["O", 0.3692, 0.1821, 0.0961], ["O", 0.5702, 0.1169, 0.8571], ["O", 0.1411, 0.0486, 0.9271], ["Zr", 0.0295, 0.7978, 0.6693], ["O", 0.3998, 0.1302, 0.52], ["O", 0.796, 0.4016, 0.6239], ["O", 0.7494, 0.1447, 0.3835], ["Zr", 0.2471, 0.9068, 0.8892], ["Zr", 0.5944, 0.9459, 0.9003], ["La", 0.4888, 0.2264, 0.7034], ["O", 0.9236, 0.0311, 0.1163], ["O", 0.0338, 0.7973, 0.4889], ["O", 0.58, 0.2901, 0.5046], ["O", 0.3868, 0.604, 0.6281], ["Zr", 0.7931, 0.3069, 0.476]]}, "structure_after_r2scan": {"lattice_angstrom": [[11.142, 0.015, -0.04], [0.015, 11.533, 0.032], [-0.04, 0.032, 11.121]], "sites_fractional": [["Zr", 0.4406, 0.7604, 0.6985], ["O", 0.5604, 0.7367, 0.545], ["Zr", 0.2406, 0.7807, 0.1806], ["La", 0.9312, 0.4834, 0.7547], ["O", 0.7182, 0.4437, 0.3887], ["La", 0.7606, 0.7819, 0.5067], ["Zr", 0.2401, 0.5117, 0.6672], ["O", 0.8923, 0.9196, 0.6138], ["O", 0.8239, 0.6026, 0.9247], ["O", 0.1181, 0.65, 0.2541], ["O", 0.3399, 0.3606, 0.586], ["O", 0.3304, 0.8913, 0.3001], ["O", 0.6715, 0.8769, 0.745], ["Zr", 0.1218, 0.3057, 0.5087], ["O", 0.1944, 0.4356, 0.1598], ["Zr", 0.0948, 0.0312, 0.1078], ["O", 0.8819, 0.7367, 0.1509], ["La", 0.9474, 0.0584, 0.4362], ["O", 0.3024, 0.9317, 0.0756], ["N", 0.3458, 0.6507, 0.0819], ["O", 0.4205, 0.2945, 0.8986], ["Zr", 0.2283, 0.6247, 0.9396], ["O", 0.6291, 0.0586, 0.6004], ["Zr", 0.2346, 0.2548, 0.1891], ["Zr", 0.5858, 0.1057, 0.4332], ["O", 0.5481, 0.9576, 0.3378], ["O", 0.4617, 0.1809, 0.2984], ["Zr", 0.7833, 0.0332, 0.6988], ["N", 0.5864, 0.724, 0.2825], ["N", 0.1371, 0.7884, 0.9938], ["O", 0.7881, 0.6447, 0.6651], ["Zr", 0.5212, 0.1931, 0.0077], ["O", 0.0528, 0.5674, 0.9763], ["O", 0.1368, 0.1236, 0.5275], ["Zr", 0.459, 0.7999, 0.3993], ["O", 0.8553, 0.6554, 0.3806], ["N", 0.0908, 0.2283, 0.0817], ["N", 0.2333, 0.3196, 0.3627], ["O", 0.5755, 0.4117, 0.7395], ["Zr", 0.474, 0.6006, 0.2083], ["O", 0.565, 0.6596, 0.7966], ["O", 0.2122, 0.087, 0.2446], ["La", 0.7154, 0.8858, 0.1859], ["O", 0.7849, 0.0539, 0.8754], ["O", 0.6631, 0.2803, 0.0402], ["La", 0.4989, 0.4862, 0.9088], ["O", 0.9221, 0.7918, 0.8251], ["O", 0.8558, 0.1573, 0.6003], ["Zr", 0.2276, 0.517, 0.3272], ["O", 0.966, 0.2837, 0.4253], ["O", 0.8924, 0.3984, 0.1523], ["O", 0.305, 0.1145, 0.7442], ["Zr", 0.2759, 0.0294, 0.5964], ["O", 0.0894, 0.6272, 0.7028], ["O", 0.5869, 0.5212, 0.1028], ["O", 0.6949, 0.8219, 0.9831], ["O", 0.3758, 0.8771, 0.5656], ["Zr", 0.9865, 0.7596, 0.3208], ["O", 0.4346, 0.8976, 0.8398], ["Zr", 0.4079, 0.3113, 0.423], ["O", 0.1097, 0.3619, 0.6835], ["N", 0.2723, 0.4771, 0.8458], ["O", 0.8508, 0.8939, 0.3497], ["O", 0.151, 0.497, 0.4852], ["Zr", 0.3968, 0.0275, 0.2078], ["Zr", 0.7356, 0.7192, 0.8235], ["O", 0.1654, 0.9113, 0.7113], ["La", 0.8493, 0.1981, 0.0135], ["Zr", 0.9617, 0.7211, 0.9898], ["O", 0.0887, 0.8819, 0.2252], ["La", 0.6187, 0.5188, 0.5824], ["O", 0.3377, 0.676, 0.3317], ["La", 0.1984, 0.2512, 0.8589], ["La", 0.7688, 0.545, 0.2183], ["O", 0.974, 0.3405, 0.9034], ["O", 0.5525, 0.0174, 0.0805], ["Zr", 0.036, 0.4077, 0.0633], ["O", 0.4182, 0.4662, 0.3284], ["O", 0.2936, 0.7333, 0.8117], ["O", 0.3574, 0.1716, 0.0871], ["O", 0.5648, 0.1148, 0.8553], ["O", 0.1393, 0.0421, 0.9301], ["Zr", 0.0378, 0.7976, 0.6716], ["O", 0.4032, 0.1309, 0.5167], ["O", 0.8008, 0.4017, 0.6203], ["O", 0.7508, 0.1458, 0.378], ["Zr", 0.248, 0.9025, 0.8935], ["Zr", 0.597, 0.9482, 0.8984], ["La", 0.4923, 0.2292, 0.6992], ["O", 0.9181, 0.0407, 0.1276], ["O", 0.0426, 0.7945, 0.492], ["O", 0.5858, 0.2843, 0.5009], ["O", 0.3833, 0.6082, 0.6249], ["Zr", 0.7895, 0.3071, 0.4729]]}, "run_times": ["r²SCAN and HSE06 on the channel's crystal in our DFT code (8 atoms): 8 s on 16 vCPUs (Intel Xeon).", "melt, quench and vibrations of the glass with PET-MAD, 6 runs (94 atoms): 1,586 to 2,469 s each on 4 vCPUs (AMD EPYC).", "r²SCAN relaxation of the glass in our DFT code, 6 runs (94 atoms): 248 to 371 s each on 16 vCPUs (Intel Xeon).", "levels of the glass in our DFT code, once with HSE06 and twice with dielectric-dependent PBE0, 6 runs (94 atoms): 337 to 538 s each on 16 vCPUs (Intel Xeon).", "melt and quench of the insulator on the channel with PET-MAD, 10 runs (271 atoms): 1,190 to 2,723 s each on 16 vCPUs (AMD EPYC).", "r²SCAN relaxation of the stack in our DFT code, 10 runs (367 atoms): 217 to 417 s each on 16 vCPUs (Intel Xeon)."]}